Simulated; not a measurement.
{"formula": "Ce3AlTiS7", "space_group": "P6_3", "property": "a calculation that gave no result", "of": {"calculation": "the dielectric response"}, "method": {"name": "the dielectric response, for the crystal as relaxed in r²SCAN", "program": "dft"}, "notes": ["Perturbation theory here doesn't take r²SCAN with spin. So this calculation moves atoms for the vibrations and the Born charges, and takes the electronic permittivity from HSE06, or failing that from PBEsol. It also repeats the whole in PBEsol, for comparison. But where the gap on the k-mesh is under 0.3 eV, it first relaxes the crystal again, with a U or in PBEsol, and in PBEsol perturbation theory gives everything.", "The remaining notes are on the crystal's structure and ground state.", "r²SCAN leaves the 4f electron of trivalent Ce at the Fermi level, which can make an insulator a metal. A partly filled 4f shell has several states in r²SCAN, and a calculation can end in one that is up to 0.1 eV per atom above the lowest.", "Beside the open 4f shell of trivalent Ce, Eu or Yb, the gap in r²SCAN usually opens at the 4f levels, and was 4 to 8 times too narrow in our tests on five oxides.", "r²SCAN can choose the wrong magnetic order, or give one to a crystal that really has none."], "caution": "The crystal's structure or ground state is in some doubt; see the notes after the results.", "structure": {"cell": {"a": 10.012, "c": 6.268}, "sites": [["Ce", "6c", 0.1491, 0.3776, 0], ["Al", "2b", "1/3", "2/3", 0.4245], ["Ti", "2a", 0, 0, 0.3288], ["S", "2b", "1/3", "2/3", 0.7813], ["S", "6c", 0.0933, 0.2289, 0.5812], ["S", "6c", 0.0976, 0.5755, 0.2805]], "relaxed_in": "r²SCAN", "starting_structure": "a calculated one from the Materials Project"}, "ground_state": {"method": "r²SCAN", "program": "dft", "energy_above_hull_meV_per_atom": 0, "magnetic_order": "ferromagnetic", "kind_of_order_is_decided_in_this_method": false}, "notes_on_the_results": {"notes": ["With an atom moved, the magnetic atoms' orbitals changed their filling, so the response couldn't be followed.", "The remaining notes are on the crystal's structure and ground state.", "The magnetic order is undecided, since an order that lay near or below parallel spins in rougher runs has no final run on this structure.", "A distortion to a lower symmetry strains the crystal by up to 0.3% and shifts atoms by up to 0.04 Å, which is averaged out in the structure that is given."]}, "run_times": {"this_calculation": ["r²SCAN+U single point, with its SCF unconverged (24 atoms, 24 k-points, spin-polarised): 1.9 min on 16 vCPUs (AMD EPYC).", "r²SCAN+U single point, 7 runs (24 atoms, spin-polarised): from 48 s (12 k-points, light settings) to 27 min (80 k-points) on 16 vCPUs, summing to 74 min.", "r²SCAN+U search for the lowest filling of the orbitals, 2 runs (24 atoms, 8 k-points, spin-polarised, light settings): 15 to 17 min each on 4 vCPUs (Intel Xeon).", "r²SCAN+U relaxation, with its SCF unconverged (24 atoms, 45 k-points, spin-polarised, 4 steps): 12 min on 16 vCPUs (AMD EPYC).", "r²SCAN+U relaxation (24 atoms, 45 k-points, spin-polarised, 10 steps): 39 min on 32 vCPUs (Intel Xeon).", "r²SCAN+U single point with band energies, 2 runs (24 atoms, 80 k-points, spin-polarised): 4.6 min (bands at 58 k-points) and 13 min (bands at 156 k-points) on 16 vCPUs.", "r²SCAN+U finite-difference Γ-point phonons with their ground state, with its SCF unconverged (24 atoms, 45 k-points, spin-polarised): 16 min on 16 vCPUs (Intel Xeon).", "r²SCAN+U single point with Berry-phase polarisation, 18 runs (24 atoms, 96 k-points, spin-polarised): 5.0 to 50 min each on 16 vCPUs, summing to 7.3 h.", "r²SCAN+U single point with Berry-phase polarisation, with its SCF unconverged, 4 runs (24 atoms, 96 k-points, spin-polarised): 7.8 to 23 min each on 16 vCPUs, summing to 62 min.", "Together these used 189 vCPU-hours."]}}